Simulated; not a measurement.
{"series": "A free film of polar orthorhombic (Pca2₁) HfO2 with (111) faces, 5 layers of cations thick, in a 1×2 cell, at its crystal's own lattice, with n × (F⁻ added on the polarisation's positive face and O replaced by F on its negative one) in the cell", "what_changes": "the number n", "about": "These values are gathered from the members' own records, and the series may have further members that aren't given here. A pair of members is compared in the methods that have both. The methods disagree on it if two put it in opposite orders, each by more than any stated margin, and it's otherwise too close to tell if one is within that margin. Signs are counted likewise. A percentage is null where the mean size is within the margin. Agreement between methods doesn't show that they're right.", "quantities": [{"quantity": "the film's energy over the compound's usual crystal, against free HF and H2O at 0 K, in meV per cation", "methods_and_checks": ["Single points, in VASP unless another code is named, on r²SCAN+rVV10 structures that the learned potential PET-MAD searched, at 0 K with static nuclei. One-shot HSE06 is HSE06's energy and levels on r²SCAN+rVV10's orbitals, without self-consistency. It hasn't been checked against measurements. A search with twice the effort, from another seed, found a lower form, by over 0.02 J/m², in 3 of 34 films with an ending or moved ions that keep their phase. The largest gain was 0.09 J/m², or 8% of their mean surface energy. The records give the forms so found, but a film with no such start may have missed as much."], "members": [{"member": "n = 1", "note": "Its faces have over 11 μC/cm² of uncancelled charge.", "r²SCAN+rVV10": 437.6, "r²SCAN": 384.0, "PBEsol": 366.9, "LDA": 417.3, "one-shot HSE06": 360.6}, {"member": "n = 3", "note": "Its faces have over 11 μC/cm² of uncancelled charge.", "r²SCAN+rVV10": 303.6, "r²SCAN": 260.3, "PBEsol": 252.4, "LDA": 282.4, "one-shot HSE06": 258.5}], "agreement": {"margin": 3.0, "all methods": {"on_each_member's_sign": {"agree": 2, "disagree": 0}, "on_each_pair's_order": {"agree": 1, "disagree": 0}}, "r²SCAN against r²SCAN+rVV10": {"on_each_member's_sign": {"agree": 2, "disagree": 0}, "on_each_pair's_order": {"agree": 1, "disagree": 0}, "mean_difference": -48.5, "mean_absolute_difference_as_percent_of_the_mean_size": 13.1, "mean_absolute_difference_in_changes_between_members_as_percent_of_their_mean_size": 7.7}, "PBEsol against r²SCAN+rVV10": {"on_each_member's_sign": {"agree": 2, "disagree": 0}, "on_each_pair's_order": {"agree": 1, "disagree": 0}, "mean_difference": -61.0, "mean_absolute_difference_as_percent_of_the_mean_size": 16.4, "mean_absolute_difference_in_changes_between_members_as_percent_of_their_mean_size": 14.6}, "LDA against r²SCAN+rVV10": {"on_each_member's_sign": {"agree": 2, "disagree": 0}, "on_each_pair's_order": {"agree": 1, "disagree": 0}, "mean_difference": -20.8, "mean_absolute_difference_as_percent_of_the_mean_size": 5.6, "mean_absolute_difference_in_changes_between_members_as_percent_of_their_mean_size": 0.7}, "one-shot HSE06 against r²SCAN+rVV10": {"on_each_member's_sign": {"agree": 2, "disagree": 0}, "on_each_pair's_order": {"agree": 1, "disagree": 0}, "mean_difference": -61.1, "mean_absolute_difference_as_percent_of_the_mean_size": 16.5, "mean_absolute_difference_in_changes_between_members_as_percent_of_their_mean_size": 23.8}}}, {"quantity": "the film's gap, in eV", "methods_and_checks": ["Single points, in VASP unless another code is named, on r²SCAN+rVV10 structures that the learned potential PET-MAD searched, at 0 K with static nuclei. One-shot HSE06 is HSE06's energy and levels on r²SCAN+rVV10's orbitals, without self-consistency. The crystals' ionisation energies in HSE06, one-shot or self-consistent, against 9 from photoemission on oxides and GaN: 7% off on average (our mark is 10%), and 3 are too large in size; the changes between them are 71% off (mark 50%), and 24 of 27 go the right way. This missed our marks. A search with twice the effort, from another seed, found a lower form, by over 0.02 J/m², in 3 of 34 films with an ending or moved ions that keep their phase. The largest gain was 0.09 J/m², or 8% of their mean surface energy. The records give the forms so found, but a film with no such start may have missed as much. One-shot gaps are wider than self-consistent ones by 10% in TiO2, 32% in CeO2, and within 5% of them in our other compounds that had both."], "members": [{"member": "n = 1", "note": "Its faces have over 11 μC/cm² of uncancelled charge.", "r²SCAN+rVV10": 3.84, "one-shot HSE06": 5.08}, {"member": "n = 3", "note": "Its faces have over 11 μC/cm² of uncancelled charge.", "r²SCAN+rVV10": 4.27, "one-shot HSE06": 5.5}], "agreement": {"margin": 0.05, "one-shot HSE06 against r²SCAN+rVV10": {"on_each_member's_sign": {"agree": 2, "disagree": 0}, "on_each_pair's_order": {"agree": 1, "disagree": 0}, "mean_difference": 1.24, "mean_absolute_difference_as_percent_of_the_mean_size": 30.5, "mean_absolute_difference_in_changes_between_members_as_percent_of_their_mean_size": 2.3}}}, {"quantity": "the energy of the change from the bare film, against free HF and H2O at 0 K, in eV for each pair of charges", "methods_and_checks": ["Single points, in VASP unless another code is named, on r²SCAN+rVV10 structures that the learned potential PET-MAD searched, at 0 K with static nuclei. One-shot HSE06 is HSE06's energy and levels on r²SCAN+rVV10's orbitals, without self-consistency. It hasn't been checked against measurements. A search with twice the effort, from another seed, found a lower form, by over 0.02 J/m², in 3 of 34 films with an ending or moved ions that keep their phase. The largest gain was 0.09 J/m², or 8% of their mean surface energy. The records give the forms so found, but a film with no such start may have missed as much."], "members": [{"member": "n = 1", "note": "Its faces have over 11 μC/cm² of uncancelled charge.", "r²SCAN+rVV10": -4.06, "r²SCAN": -3.95, "PBEsol": -3.67, "LDA": -3.964, "one-shot HSE06": -3.666}, {"member": "n = 3", "note": "Its faces have over 11 μC/cm² of uncancelled charge.", "r²SCAN+rVV10": -3.14, "r²SCAN": -2.965, "PBEsol": -2.751, "LDA": -3.12, "one-shot HSE06": -2.582}], "agreement": {"margin": 0.03, "all methods": {"on_each_member's_sign": {"agree": 2, "disagree": 0}, "on_each_pair's_order": {"agree": 1, "disagree": 0}}, "r²SCAN against r²SCAN+rVV10": {"on_each_member's_sign": {"agree": 2, "disagree": 0}, "on_each_pair's_order": {"agree": 1, "disagree": 0}, "mean_difference": 0.142, "mean_absolute_difference_as_percent_of_the_mean_size": 4.0, "mean_absolute_difference_in_changes_between_members_as_percent_of_their_mean_size": 7.1}, "PBEsol against r²SCAN+rVV10": {"on_each_member's_sign": {"agree": 2, "disagree": 0}, "on_each_pair's_order": {"agree": 1, "disagree": 0}, "mean_difference": 0.389, "mean_absolute_difference_as_percent_of_the_mean_size": 10.8, "mean_absolute_difference_in_changes_between_members_as_percent_of_their_mean_size": 0.1}, "LDA against r²SCAN+rVV10": {"on_each_member's_sign": {"agree": 2, "disagree": 0}, "on_each_pair's_order": {"agree": 1, "disagree": 0}, "mean_difference": 0.058, "mean_absolute_difference_as_percent_of_the_mean_size": 1.6, "mean_absolute_difference_in_changes_between_members_as_percent_of_their_mean_size": 8.3}, "one-shot HSE06 against r²SCAN+rVV10": {"on_each_member's_sign": {"agree": 2, "disagree": 0}, "on_each_pair's_order": {"agree": 1, "disagree": 0}, "mean_difference": 0.476, "mean_absolute_difference_as_percent_of_the_mean_size": 13.2, "mean_absolute_difference_in_changes_between_members_as_percent_of_their_mean_size": 17.8}}}, {"quantity": "the vacuum's level beside the polarisation's negative face, over that beside its positive one, in eV", "methods_and_checks": ["Single points, in VASP unless another code is named, on r²SCAN+rVV10 structures that the learned potential PET-MAD searched, at 0 K with static nuclei. One-shot HSE06 is HSE06's energy and levels on r²SCAN+rVV10's orbitals, without self-consistency. It hasn't been checked against measurements. A search with twice the effort, from another seed, found a lower form, by over 0.02 J/m², in 3 of 34 films with an ending or moved ions that keep their phase. The largest gain was 0.09 J/m², or 8% of their mean surface energy. The records give the forms so found, but a film with no such start may have missed as much."], "members": [{"member": "n = 1", "note": "Its faces have over 11 μC/cm² of uncancelled charge.", "r²SCAN+rVV10": 0.71, "r²SCAN": 0.71, "PBEsol": 0.64, "LDA": 0.65}, {"member": "n = 3", "note": "Its faces have over 11 μC/cm² of uncancelled charge.", "r²SCAN+rVV10": -0.72, "r²SCAN": -0.72, "PBEsol": -0.64, "LDA": -0.63}], "agreement": {"margin": 0.05, "all methods": {"on_each_member's_sign": {"agree": 2, "disagree": 0}, "on_each_pair's_order": {"agree": 1, "disagree": 0}}, "r²SCAN against r²SCAN+rVV10": {"on_each_member's_sign": {"agree": 2, "disagree": 0}, "on_each_pair's_order": {"agree": 1, "disagree": 0}, "mean_difference": 0.0, "mean_absolute_difference_as_percent_of_the_mean_size": 0.0, "mean_absolute_difference_in_changes_between_members_as_percent_of_their_mean_size": 0.0}, "PBEsol against r²SCAN+rVV10": {"on_each_member's_sign": {"agree": 2, "disagree": 0}, "on_each_pair's_order": {"agree": 1, "disagree": 0}, "mean_difference": 0.005, "mean_absolute_difference_as_percent_of_the_mean_size": 10.5, "mean_absolute_difference_in_changes_between_members_as_percent_of_their_mean_size": 10.5}, "LDA against r²SCAN+rVV10": {"on_each_member's_sign": {"agree": 2, "disagree": 0}, "on_each_pair's_order": {"agree": 1, "disagree": 0}, "mean_difference": 0.015, "mean_absolute_difference_as_percent_of_the_mean_size": 10.5, "mean_absolute_difference_in_changes_between_members_as_percent_of_their_mean_size": 10.5}}}, {"quantity": "the polar shift in the film's middle, as a percentage of the crystal's", "methods_and_checks": ["Single points, in VASP unless another code is named, on r²SCAN+rVV10 structures that the learned potential PET-MAD searched, at 0 K with static nuclei. One-shot HSE06 is HSE06's energy and levels on r²SCAN+rVV10's orbitals, without self-consistency. It hasn't been checked against measurements. A search with twice the effort, from another seed, found a lower form, by over 0.02 J/m², in 3 of 34 films with an ending or moved ions that keep their phase. The largest gain was 0.09 J/m², or 8% of their mean surface energy. The records give the forms so found, but a film with no such start may have missed as much."], "members": [{"member": "n = 1", "note": "Its faces have over 11 μC/cm² of uncancelled charge.", "r²SCAN+rVV10": 89.0}, {"member": "n = 3", "note": "Its faces have over 11 μC/cm² of uncancelled charge.", "r²SCAN+rVV10": 124.0}]}]}